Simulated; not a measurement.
{"formula": "VCr2Mn", "space_group": "Immm", "property": "plasma frequency and Fermi velocity", "method": {"name": "r²SCAN", "program": "The DFT code and BoltzTraP2 26.3.1", "known_error": "In our tests on 28 metals, its plasma frequencies missed the measured ones by 13% in the median and were mostly too high, most of all in the magnets Fe and FeSn, at 1.7 and 2.6 times the measured."}, "notes": ["BoltzTraP2 interpolated the bands from 336 irreducible k-points. The sums over the Fermi surface are at 300 K, without spin–orbit coupling. The plasma frequency is Drude's, unscreened. All electrons are taken to have one mean free path λ, which isn't calculated. Correlations that make electrons heavier are left out.", "These are the figures of the magnetic order that is given, and can change much with that order.", "The remaining notes are on the crystal's structure and ground state.", "r²SCAN puts the magnetic metals Cr, Fe and Co too low in energy beside many of their compounds, so one that has been made can seem unstable, most of all where that element is among its competing phases.", "r²SCAN can give a metal moments that are too large, or that the real one lacks, and can choose the wrong order."], "structure": {"cell": {"a": 3, "b": 4.184, "c": 8.406}, "sites": [["V", "2a", 0, 0, 0], ["Cr", "4j", 0.5, 0, 0.2463], ["Mn", "2c", 0.5, 0.5, 0]], "relaxed_in": "r²SCAN", "starting_structure": "a calculated one from the Alexandria database"}, "values": {"plasma_frequency_eV": 3.02, "rms_fermi_velocity_1e5_m_per_s": 5.29, "resistivity_times_mean_free_path_1e-16_ohm_m2": 29.4, "lowest_plasma_frequency_eV": 2.46, "highest_plasma_frequency_eV": 3.68, "resistivity_times_mean_free_path_along_best_axis_1e-16_ohm_m2": 19.3, "resistivity_times_mean_free_path_along_worst_axis_1e-16_ohm_m2": 44.8}, "ground_state": {"method": "r²SCAN", "program": "dft", "energy_above_hull_meV_per_atom": 28, "magnetic_order": "antiferromagnetic"}, "notes_on_the_results": {"notes": ["The plasma frequency is 3.68 eV along a, 2.79 along b and 2.46 along c, with a root mean square of 3.02. On their own k-mesh, these sums have 0.16 states per eV and atom at the Fermi level.", "The resistivity times λ is 19.3 × 10⁻¹⁶ Ω m² along a, 35.7 along b and 44.8 along c, with a harmonic mean of 29.4."]}, "run_times": {"this_property": ["r²SCAN single point with band energies, 3 runs (8 atoms, 840 k-points, spin-polarised): from 7 s (bands at 138 k-points) to 20 s (bands at 336 k-points) on 16 vCPUs, summing to 38 s.", "BoltzTraP2, band interpolation and Boltzmann transport, 2 runs (8 atoms, 14 bands): 7 s (138 irreducible k-points) and 8 s (336 irreducible k-points) on 4 vCPUs (AMD EPYC).", "Together these used 11 vCPU-minutes."]}}